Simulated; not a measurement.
{"formula": "AsSe2", "space_group": "C2/m", "property": "spin–orbit splittings at the band edges", "method": {"name": "r²SCAN with spin–orbit coupling", "program": "dft", "known_error": "In our tests on 11 semiconductors with no atom heavier than tellurium, r²SCAN's split-off energies were typically 5% under the measured ones (in Carrier and Wei, arXiv:cond-mat/0403409), while its gaps are usually too narrow, and its spin splittings have had only one test against measurement (Sakano et al., arXiv:1205.3005)."}, "notes": ["The bands, and so the gap, were made self-consistent with spin–orbit coupling, with no atom moved.", "The crystal has an inversion, which with time reversal keeps every level twofold, so no band's spins are split.", "Coordinates of k are in the reciprocal axes of the conventional cell."], "caution": "The crystal's structure or ground state is in some doubt; see the notes after the results.", "values": {"r²SCAN_gap_without_the_coupling_eV": 0.76, "r²SCAN_gap_with_the_coupling_eV": 0.75, "valence_top_at": "near k = (1.12, 0.18, −0.35)", "conduction_bottom_at": "near k = (0.68, 0, 0.32)", "valence_spin_splitting_meV": 0, "valence_spin_splitting_coefficient_α_eV_Å": 0, "conduction_spin_splitting_meV": 0, "conduction_spin_splitting_coefficient_α_eV_Å": 0}, "structure": {"cell": {"a": 14.973, "b": 3.851, "c": 5.711, "beta": 111.29}, "sites": [["As", "4i", 0.1567, 0, 0.0564], ["Se", "4i", 0.2096, 0, 0.7109], ["Se", "4i", 0.4726, 0, 0.1706]], "relaxed_in": "r²SCAN+rVV10", "starting_structure": "a calculated one from the Alexandria database"}, "ground_state": {"method": "r²SCAN+rVV10", "program": "dft", "energy_above_hull_meV_per_atom": 41, "magnetic_order": "none"}, "notes_on_the_results": {"notes": ["Without the coupling, neither edge is a threefold level that lies clear of the other bands, so no split-off energy is given.", "The remaining notes are on the crystal's structure and ground state.", "Another structure of this formula, one from Alexandria in space group C2, lies 26 meV per atom below the crystal.", "At its size, the gap in r²SCAN+rVV10 is typically 20 to 40% too narrow, by our tests, and can be under half the real one."]}, "run_times": {"this_property": ["r²SCAN single point, 2 runs (6 atoms): 6 s (64 k-points) and 12 s (240 k-points) on 4 vCPUs (AMD EPYC).", "r²SCAN single point with band energies (6 atoms, 196 k-points, bands at 216 k-points): 9 s on 16 vCPUs (AMD EPYC).", "r²SCAN single point with band energies, 2 runs (6 atoms, 196 k-points): 9 s (bands at 17 k-points) and 11 s (bands at 65 k-points) on 4 vCPUs (AMD EPYC).", "r²SCAN+SOC single point with band energies (6 atoms, 96 k-points, with a search for the band edges over many further k-points): 12 s on 16 vCPUs (AMD EPYC).", "Together these used 8.1 vCPU-minutes."]}}